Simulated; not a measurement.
{"formula": "CaYRhGe2", "space_group": "C2/m", "property": "plasma frequency and Fermi velocity", "method": {"name": "r²SCAN", "program": "The DFT code and BoltzTraP2 26.3.1", "known_error": "In our tests on 28 metals, its plasma frequencies missed the measured ones by 13% in the median and were mostly too high, most of all in the magnets Fe and FeSn, at 1.7 and 2.6 times the measured."}, "notes": ["BoltzTraP2 interpolated the bands from 263 irreducible k-points. The sums over the Fermi surface are at 300 K, without spin–orbit coupling. The plasma frequency is Drude's, unscreened. All electrons are taken to have one mean free path λ, which isn't calculated. Correlations that make electrons heavier are left out."], "structure": {"cell": {"a": 10.657, "b": 4.259, "c": 10.418, "beta": 117.36}, "sites": [["Ca", "4i", 0.0046, 0, 0.3315], ["Y", "4i", 0.1863, 0, 0.1163], ["Rh", "4i", 0.2775, 0, 0.6575], ["Ge", "4i", 0.3459, 0, 0.4415], ["Ge", "4i", 0.4798, 0, 0.1128]], "relaxed_in": "r²SCAN", "starting_structure": "a calculated one from the Open Quantum Materials Database"}, "values": {"plasma_frequency_eV": 3.05, "rms_fermi_velocity_1e5_m_per_s": 4.34, "resistivity_times_mean_free_path_1e-16_ohm_m2": 25.5, "lowest_plasma_frequency_eV": 1.68, "highest_plasma_frequency_eV": 4.42, "resistivity_times_mean_free_path_along_best_axis_1e-16_ohm_m2": 13.3, "resistivity_times_mean_free_path_along_worst_axis_1e-16_ohm_m2": 63.5}, "ground_state": {"method": "r²SCAN", "program": "dft", "energy_above_hull_meV_per_atom": 49, "magnetic_order": "none"}, "notes_on_the_results": {"notes": ["The plasma frequency is 4.42 eV along b, 2.37 at 6° from [101] and 1.68 at 8° from [10−1], with a root mean square of 3.05. On their own k-mesh, these sums have 0.40 states per eV and atom at the Fermi level.", "The resistivity times λ is 13.3 × 10⁻¹⁶ Ω m² along b, 37.1 at 4° from [101] and 63.5 at 5° from [10−1], with a harmonic mean of 25.5."]}, "run_times": {"this_property": ["r²SCAN single point with band energies, 3 runs (10 atoms, 240 k-points): from 15 s (bands at 128 k-points) to 25 s (bands at 263 k-points) on 16 vCPUs (AMD EPYC), summing to 61 s.", "BoltzTraP2, band interpolation and Boltzmann transport, 2 runs (10 atoms, 6 bands): 3 s (128 irreducible k-points) and 3 s (263 irreducible k-points) on 4 vCPUs (Intel Xeon).", "Together these used 17 vCPU-minutes."]}}